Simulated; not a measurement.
{"formula": "Sr3Mg9Ag2", "space_group": "Immm", "property": "plasma frequency and Fermi velocity", "method": {"name": "r²SCAN", "program": "The DFT code and BoltzTraP2 26.3.1", "known_error": "In our tests on 28 metals, its plasma frequencies missed the measured ones by 13% in the median and were mostly too high, most of all in the magnets Fe and FeSn, at 1.7 and 2.6 times the measured."}, "notes": ["BoltzTraP2 interpolated the bands from 4780 irreducible k-points. The sums over the Fermi surface are at 300 K, without spin–orbit coupling. The plasma frequency is Drude's, unscreened. All electrons are taken to have one mean free path λ, which isn't calculated. Correlations that make electrons heavier are left out."], "values": {"plasma_frequency_eV": 4.28, "rms_fermi_velocity_1e5_m_per_s": 5.57, "resistivity_times_mean_free_path_1e-16_ohm_m2": 16.5, "lowest_plasma_frequency_eV": 3.6, "highest_plasma_frequency_eV": 4.65, "resistivity_times_mean_free_path_along_best_axis_1e-16_ohm_m2": 14.5, "resistivity_times_mean_free_path_along_worst_axis_1e-16_ohm_m2": 22.1}, "structure": {"cell": {"a": 4.995, "b": 11.067, "c": 14.039}, "sites": [["Sr", "2a", 0, 0, 0], ["Sr", "4i", 0, 0, 0.3141], ["Mg", "2d", 0.5, 0, 0.5], ["Mg", "8l", 0, 0.2789, 0.1132], ["Mg", "8l", 0, 0.3524, 0.3292], ["Ag", "4h", 0, 0.2123, 0.5]], "relaxed_in": "r²SCAN", "starting_structure": "a calculated one from the Alexandria database"}, "ground_state": {"method": "r²SCAN", "program": "dft", "energy_above_hull_meV_per_atom": 92, "magnetic_order": "none"}, "notes_on_the_results": {"notes": ["The plasma frequency is 4.65 eV along a, 4.50 along c and 3.60 along b, with a root mean square of 4.28. On their own k-mesh, these sums have 0.62 states per eV and atom at the Fermi level.", "The resistivity times λ is 14.5 × 10⁻¹⁶ Ω m² along a, 14.9 along c and 22.1 along b, with a harmonic mean of 16.5."]}, "run_times": {"this_property": ["r²SCAN single point with band energies, 15 runs (14 atoms, 135 k-points): from 9 s (bands at 54 k-points) to 2.6 min (bands at 1,195 k-points) on 16 vCPUs, summing to 10 min.", "BoltzTraP2, band interpolation and Boltzmann transport, 5 runs (14 atoms, 9 bands): from 3 s (54 irreducible k-points) to 15 s (1,642 irreducible k-points) on 4 vCPUs (AMD EPYC), summing to 35 s.", "BoltzTraP2, band interpolation and Boltzmann transport (14 atoms, 9 bands, 4,780 irreducible k-points): 77 s on 32 vCPUs (AMD EPYC).", "Together these used 3.5 vCPU-hours."]}}